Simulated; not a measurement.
{"material": "amorphous SiO₂/largely crystalline HfO₂ with an oxide layer of Sn", "family": "dipole layers between amorphous silica and largely crystalline hafnia", "design": {"dopant": "Sn", "codopant": null, "share": 50}, "added_cations_1e14_per_cm2": {"Sn": 7.26}, "method": "Learned potentials made this structure. NEP89 quenched the two films, and PET-MAD relaxed them, and then, with every mass set to 25 u, melted the middle of the stack at 5000 K, held it at 3200 K for 4.5 ps, cooled it to 1400 K in 9 ps and then to 100 K, and relaxed it. r²SCAN at 500 eV (PAW, Γ point, dipole correction) then relaxed it for up to 12 steps, towards 0.12 eV/Å. Atoms tagged 0 stayed where the potentials put them, and those tagged 2 moved as one body. The undoped stacks' and crystalline oxides' values were calculated beforehand in the DFT code, with the same PAW files. A threshold shift is the vacuum step of a blank, which is the same stack with a layer of HfO₂, less this stack's.", "check_against_measurements": "This method missed its check: for six elements, differences between mean shifts were 0.32 V off, where 0.25 was allowed and predicting no change gives 0.44. That supports a large change's direction, and not its size. The other quantities are unchecked. No measured shift was compared for Sn.", "limits": "There is no silicon channel, gate metal or fixed charge, and the layer was put at the interface by hand. The potentials have no explicit long-range electrostatics. PET-MAD's energies favour large dipoles more than r²SCAN's do, so it probably exaggerates differences between layers. The slab's free faces can set its gap. The melt's height is fixed by an assumed volume for each oxide, which the added thickness mostly repeats.", "note": "This is one small glass. Its step scatters from glass to glass by 0.6 to 1.2 V, depending on the layer, so only the mean of many is a prediction. A state's shares are as the DFT code divides it among the atoms, and another division would give other shares.", "zero_of_the_shifts": "The blank only adds HfO₂ to HfO₂, which should shift nothing, yet its vacuum step lies 0.26 ± 0.05 V from that of the stack with no layer, for an unknown cause. So the zero of these shifts is unsure by about that much, and those from the blank were mostly more negative than the measured ones. This layer's mean shift is negative from the blank and positive from the stack with no layer, so the calculation doesn't show which way it moves a threshold.", "threshold_shift_of_all_cells_V": {"mean": -0.005, "standard_error": 0.066, "cells": 121, "mean_from_the_stack_with_no_layer": 0.246}, "r2SCAN": {"vacuum_step_hafnia_less_silica_eV": -1.773, "slab_gap_eV": 3.152, "highest_filled_state_shares": {"Si": 0.01, "O": 0.97, "Hf": 0.0, "Sn": 0.02}, "lowest_empty_state_shares": {"Si": 0.02, "O": 0.6, "Hf": 0.07, "Sn": 0.31}, "threshold_shift_V": 0.525, "largest_force_left_eV_per_angstrom": 0.283, "dopants": {"Sn": {"effective_coordination_number": 4.85, "oxygen_bond_angstrom": 2.017, "share_of_its_oxygens_on_Si": 0.32, "share_of_its_oxygens_on_Hf": 0.58}}, "Si_O_Si_bridges": 42, "oxygens_on_one_Si": 12, "O_O_bonds": 0}, "structure_from_the_learned_potentials": {"cell_angstrom": [10.5, 10.5, 29.0], "elements": "Si O O O O O O Si O Si O O Si O Si Si O O O O O O O Si O Si Si Si O Si O O Si O Si O O O Si Si O O O O O O Si Si O O O O O O Si Si O O O O O Si Si O O O O Si O Si O Si Hf O O Hf O O Hf Hf Hf O O Hf O O Hf O O O O O O Hf Hf O O Hf O O O O O O O O Hf O O Hf O O Hf Hf O O Hf O O O O O O Hf O Hf O O O Hf O O O Hf Hf Hf Hf O O O O O Hf Hf O Sn O O O Sn O O O Sn O O O Sn Sn O O O Sn Sn O Sn O O", "tags": "111010101010111010011001010101100011111010010110000111001101001101000001211112221112221121212212111211121112221221221211222121111212212121212222111111111111111111111111", "positions_angstrom": [[9.137, 4.355, 11.533], [4.184, 9.504, 9.577], [6.778, 3.002, 14.88], [4.388, 4.452, 6.052], [6.198, 8.832, 13.649], [7.135, 4.186, 5.984], [1.666, 1.97, 12.322], [8.097, 5.47, 6.36], [6.399, 2.734, 12.077], [2.338, 1.19, 5.796], [6.441, 1.436, 9.769], [5.652, 2.505, 7.429], [5.22, 8.276, 9.501], [7.311, 6.62, 9.786], [0.804, 6.608, 12.023], [0.326, 8.301, 8.421], [6.681, 8.998, 9.76], [5.387, 7.601, 8.029], [7.51, 8.94, 6.962], [7.2, 0.227, 12.039], [3.775, 7.199, 13.104], [2.685, 3.723, 7.764], [7.8, 0.941, 7.553], [0.597, 1.929, 11.091], [9.202, 10.196, 5.407], [6.212, 1.324, 11.377], [0.176, 9.542, 5.738], [0.474, 9.166, 16.74], [9.549, 5.746, 5.659], [3.667, 0.256, 10.428], [10.16, 5.647, 11.323], [5.148, 8.707, 5.767], [6.307, 1.23, 8.201], [0.181, 9.492, 7.353], [1.065, 9.471, 10.945], [4.385, 4.908, 11.895], [9.376, 8.247, 9.279], [4.662, 7.186, 10.564], [7.388, 5.175, 9.115], [5.132, 10.328, 6.024], [0.897, 6.311, 13.604], [1.743, 5.409, 5.824], [5.978, 4.854, 8.265], [2.214, 6.286, 11.272], [0.517, 6.892, 7.631], [2.495, 10.108, 11.353], [3.794, 6.398, 11.71], [0.481, 6.482, 6.057], [0.49, 7.967, 5.271], [2.345, 2.781, 5.338], [3.814, 0.568, 5.478], [8.907, 6.468, 15.403], [1.396, 8.776, 9.494], [0.127, 0.327, 10.916], [2.765, 4.144, 6.194], [6.256, 7.944, 6.699], [8.017, 4.28, 10.314], [0.285, 10.056, 15.448], [8.501, 5.274, 7.935], [4.686, 0.778, 11.579], [6.557, 0.323, 5.361], [7.849, 10.387, 6.292], [7.448, 9.281, 12.745], [0.535, 8.24, 11.856], [1.267, 0.123, 5.166], [1.087, 2.502, 9.612], [5.297, 0.058, 7.649], [2.272, 2.344, 8.509], [1.971, 1.234, 7.379], [5.749, 4.013, 6.875], [7.004, 6.656, 6.08], [7.977, 8.05, 10.09], [10.108, 2.3, 23.398], [7.22, 0.636, 20.115], [2.134, 5.777, 18.263], [8.49, 7.504, 18.521], [7.266, 2.315, 18.12], [3.71, 4.049, 23.825], [2.268, 7.548, 22.303], [4.859, 5.797, 23.391], [3.525, 7.355, 18.012], [4.071, 7.721, 16.159], [2.063, 7.654, 20.032], [10.107, 5.8, 23.407], [6.108, 5.798, 21.806], [6.15, 0.547, 23.773], [0.702, 2.197, 19.686], [1.064, 7.673, 16.506], [8.959, 7.551, 23.834], [7.375, 7.372, 20.186], [8.962, 0.556, 23.833], [10.015, 2.134, 14.511], [8.96, 4.048, 23.829], [4.857, 9.295, 23.397], [0.708, 5.87, 19.673], [0.858, 9.293, 21.822], [7.152, 9.246, 18.378], [2.721, 1.367, 13.933], [2.025, 4.083, 20.197], [0.902, 4.051, 23.772], [4.697, 2.681, 17.776], [10.047, 7.751, 19.8], [9.96, 0.385, 19.717], [3.386, 9.296, 22.009], [9.808, 5.894, 18.171], [9.529, 9.152, 17.559], [3.331, 4.11, 18.582], [8.638, 2.301, 22.01], [0.902, 0.55, 23.772], [7.524, 7.55, 22.3], [7.317, 4.041, 20.097], [3.71, 7.548, 23.824], [10.109, 9.299, 23.409], [5.951, 5.774, 19.662], [8.637, 9.302, 22.022], [3.382, 5.798, 22.008], [8.406, 0.438, 18.39], [0.865, 2.299, 21.816], [3.965, 9.333, 18.402], [4.802, 0.48, 16.418], [0.856, 5.802, 21.82], [3.389, 2.297, 22.015], [6.151, 4.054, 23.772], [5.914, 2.389, 19.71], [3.711, 0.546, 23.828], [5.614, 9.409, 19.679], [2.003, 0.533, 20.184], [1.514, 9.844, 17.825], [1.27, 4.508, 15.994], [7.525, 0.551, 22.305], [4.627, 5.63, 18.046], [8.636, 5.801, 22.019], [6.15, 7.544, 23.768], [8.629, 4.154, 18.358], [7.522, 4.051, 22.3], [3.397, 0.718, 17.813], [4.857, 2.298, 23.404], [4.859, 7.5, 19.689], [6.111, 2.304, 21.821], [10.079, 3.968, 19.751], [0.901, 7.55, 23.781], [6.111, 9.294, 21.815], [2.272, 4.048, 22.299], [2.274, 0.547, 22.301], [3.388, 1.543, 9.452], [7.905, 4.814, 14.837], [2.059, 1.632, 15.838], [3.343, 10.056, 14.138], [8.521, 4.509, 13.004], [0.862, 9.347, 19.783], [6.115, 5.457, 14.3], [4.147, 2.646, 14.121], [7.83, 0.642, 16.32], [9.133, 0.453, 14.834], [7.329, 5.783, 18.138], [8.966, 3.914, 16.356], [4.729, 4.041, 20.039], [4.425, 8.465, 14.388], [0.401, 2.759, 16.178], [2.14, 2.402, 18.284], [8.077, 8.21, 11.698], [4.698, 0.794, 19.532], [6.111, 1.925, 16.343], [0.336, 6.15, 15.45], [8.716, 9.49, 13.725], [5.385, 3.915, 13.27], [9.974, 2.096, 17.891], [9.862, 2.901, 11.445]]}, "structure_after_r2SCAN": {"cell_angstrom": [10.5, 10.5, 29.0], "elements": "Si O O O O O O Si O Si O O Si O Si Si O O O O O O O Si O Si Si Si O Si O O Si O Si O O O Si Si O O O O O O Si Si O O O O O O Si Si O O O O O Si Si O O O O Si O Si O Si Hf O O Hf O O Hf Hf Hf O O Hf O O Hf O O O O O O Hf Hf O O Hf O O O O O O O O Hf O O Hf O O Hf Hf O O Hf O O O O O O Hf O Hf O O O Hf O O O Hf Hf Hf Hf O O O O O Hf Hf O Sn O O O Sn O O O Sn O O O Sn Sn O O O Sn Sn O Sn O O", "tags": "111010101010111010011001010101100011111010010110000111001101001101000001211112221112221121212212111211121112221221221211222121111212212121212222111111111111111111111111", "positions_angstrom": [[9.149, 4.461, 11.433], [4.287, 9.553, 9.66], [7.134, 3.756, 14.837], [4.388, 4.452, 6.052], [6.436, 8.865, 13.506], [7.135, 4.186, 5.984], [1.942, 2.16, 12.199], [8.097, 5.47, 6.36], [6.595, 2.825, 11.991], [2.338, 1.19, 5.796], [6.422, 1.43, 9.757], [5.652, 2.505, 7.429], [5.236, 8.259, 9.508], [7.326, 6.552, 9.863], [0.773, 6.613, 11.994], [0.326, 8.301, 8.421], [6.711, 8.934, 9.778], [5.387, 7.601, 8.029], [7.51, 8.94, 6.962], [7.297, 0.312, 11.971], [3.704, 7.294, 13.018], [2.685, 3.723, 7.764], [7.8, 0.941, 7.553], [0.704, 2.056, 11.138], [9.202, 10.196, 5.407], [6.302, 1.417, 11.359], [0.176, 9.542, 5.738], [0.865, 9.524, 16.17], [9.549, 5.746, 5.659], [3.723, 0.325, 10.426], [10.146, 5.746, 11.149], [5.148, 8.707, 5.767], [6.307, 1.23, 8.201], [0.181, 9.492, 7.353], [1.111, 9.543, 10.996], [4.468, 4.934, 11.963], [9.368, 8.197, 9.211], [4.618, 7.149, 10.511], [7.394, 5.146, 9.098], [5.132, 10.328, 6.024], [0.55, 6.196, 13.531], [1.743, 5.409, 5.824], [5.978, 4.854, 8.265], [2.204, 6.186, 11.323], [0.517, 6.892, 7.631], [2.566, 10.177, 11.36], [3.787, 6.381, 11.696], [0.481, 6.482, 6.057], [0.49, 7.967, 5.271], [2.345, 2.781, 5.338], [3.814, 0.568, 5.478], [9.071, 7.2, 15.483], [1.353, 8.87, 9.514], [0.206, 0.434, 11.097], [2.765, 4.144, 6.194], [6.256, 7.944, 6.699], [8.081, 4.189, 10.206], [0.749, 10.424, 14.861], [8.501, 5.274, 7.935], [4.717, 0.956, 11.605], [6.557, 0.323, 5.361], [7.849, 10.387, 6.292], [7.665, 9.373, 12.64], [0.65, 8.27, 11.884], [1.267, 0.123, 5.166], [1.083, 2.51, 9.596], [5.297, 0.058, 7.649], [2.272, 2.344, 8.509], [1.971, 1.234, 7.379], [5.749, 4.013, 6.875], [7.004, 6.656, 6.08], [8.017, 7.993, 10.065], [10.545, 2.652, 22.847], [7.625, 0.964, 19.561], [2.502, 6.15, 17.812], [8.852, 7.846, 17.752], [7.65, 2.686, 17.587], [4.147, 4.4, 23.274], [2.705, 7.899, 21.752], [5.296, 6.148, 22.84], [3.886, 7.704, 17.776], [4.4, 8.033, 15.955], [2.447, 8.009, 19.547], [10.544, 6.151, 22.856], [6.545, 6.15, 21.255], [6.587, 0.898, 23.221], [1.063, 2.566, 19.151], [1.364, 8.005, 16.012], [9.396, 7.902, 23.282], [7.878, 7.638, 19.554], [9.399, 0.908, 23.282], [10.24, 2.491, 14.147], [9.397, 4.399, 23.277], [5.294, 9.646, 22.846], [1.081, 6.233, 19.173], [1.295, 9.644, 21.27], [7.527, 9.575, 17.811], [3.312, 1.503, 13.552], [2.411, 4.422, 19.663], [1.338, 4.402, 23.22], [5.042, 3.015, 17.29], [10.464, 8.14, 19.061], [10.349, 0.777, 19.11], [3.823, 9.648, 21.458], [10.257, 6.185, 17.615], [9.88, 9.615, 16.918], [3.708, 4.46, 18.053], [9.074, 2.652, 21.458], [1.339, 0.901, 23.22], [7.96, 7.901, 21.749], [7.746, 4.387, 19.566], [4.147, 7.899, 23.273], [10.546, 9.65, 22.858], [6.409, 6.101, 19.12], [9.074, 9.653, 21.471], [3.819, 6.149, 21.457], [8.738, 0.79, 17.792], [1.302, 2.65, 21.265], [4.283, 9.678, 18.122], [5.216, 0.693, 16.158], [1.293, 6.154, 21.269], [3.826, 2.648, 21.464], [6.588, 4.406, 23.221], [6.306, 2.748, 19.17], [4.148, 0.897, 23.277], [6.037, 9.783, 19.177], [2.399, 0.874, 19.621], [1.895, 10.192, 17.281], [1.792, 4.791, 15.782], [7.962, 0.902, 21.754], [5.004, 5.981, 17.615], [9.072, 6.152, 21.468], [6.587, 7.896, 23.216], [9.026, 4.4, 17.81], [7.958, 4.402, 21.749], [3.75, 1.019, 17.45], [5.294, 2.649, 22.853], [5.333, 7.845, 19.285], [6.548, 2.656, 21.27], [10.44, 4.326, 19.25], [1.338, 7.901, 23.23], [6.548, 9.645, 21.264], [2.709, 4.399, 21.748], [2.711, 0.898, 21.75], [3.418, 1.575, 9.438], [8.086, 5.627, 14.645], [2.521, 1.923, 15.336], [3.683, 10.184, 13.944], [8.283, 4.859, 12.76], [1.222, 9.719, 19.222], [6.239, 6.05, 14.055], [4.892, 2.688, 14.095], [8.095, 1.047, 15.754], [9.508, 0.735, 14.382], [7.719, 6.018, 17.522], [9.574, 4.632, 15.72], [5.126, 4.372, 19.524], [4.656, 8.516, 14.138], [0.906, 3.065, 15.624], [2.495, 2.727, 17.778], [8.261, 8.261, 11.631], [5.095, 1.164, 19.119], [6.288, 2.265, 15.761], [0.474, 6.295, 15.507], [8.945, 9.629, 13.574], [5.895, 4.253, 13.16], [10.308, 2.565, 17.308], [9.984, 3.057, 11.532]]}, "run_times": ["melt and quench of 2 cells with the learned potential PET-MAD, 64 runs (168 atoms): 2,210 to 6,397 s each on 4 vCPUs (AMD EPYC, Intel Xeon).", "r²SCAN relaxation, 126 runs (168 atoms): 108 to 1,826 s each on 16 vCPUs (AMD EPYC, Intel Xeon).", "HSE06 single point, 4 runs (168 atoms): 455 to 894 s each on 16 vCPUs (AMD EPYC, Intel Xeon)."]}